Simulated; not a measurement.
{"guest": "Ge", "face": "CoSi₂(111)", "about": "Ge in place of Co, from the face inwards. That bears on whether it gathers at the face of a growing film of CoSi2, or is buried in it. The face was cut from the crystal with a = 5.35 Å, with Si outermost. ", "method": "Plane-wave PAW DFT in VASP 6.6.1, with its usual datasets at 450 eV. rev-vdW-DF2 made the structures, from the proposals of the learned potential PET-MAD. RPBE, BEEF-vdW and r²SCAN+rVV10 are single points on those, with all lengths scaled to each one's own lattice. The face is an ideal one, in a small cell with no other defect, and energies are electronic unless they say otherwise. The slab is Co16Si32, 10.7 Å thick with its lowest 12 atoms held, in a cell of 0.50 nm² by 24.3 Å. Its k-mesh is 3×3 for structures and 5×5 for energies, which are extrapolated from a Gaussian smearing of 0.2 eV, and have a dipole correction. The slab's runs have no spin, and each state was tested for a magnet from one start in rev-vdW-DF2. Against rev-vdW-DF2's, lengths are +0.7% in RPBE, +0.2% in BEEF-vdW, -0.7% in r²SCAN+rVV10. The guest is counted from solid Ge, and the atom that it replaces from ferromagnetic solid Co, which needn't be in equilibrium with this compound.", "search": "One Co atom was replaced in each of 2 of its planes. At each site, PET-MAD relaxed 32 starts up to 1.5 Å off the site, and DFT the lowest one or two that stayed within 2.4 Å of it and left the other atoms on theirs. Any structure in which whole planes of the film had slid was set aside, even if lower, since these values are for the unfaulted film. The guest may be lower between the atoms, on top of the face, or where a neighbour has filled the site, none of which is sought here, and nor is any barrier.", "known_errors": ["Our check against measurements, mostly quoted ones, had only lone atoms in pure metals, with no halogen and only two on a lattice site. It added the interstitials' zero-point energies. For the deepest H's energy against the enthalpy of solution in the bulk, in 14 cases (H), rev-vdW-DF2 was off by a mean 0.11 eV (24% of their mean size), and by 21% in the changes between them, which met our mark. The first figure is 42% in RPBE, 52% in BEEF-vdW and 23% in r²SCAN+rVV10. For the face's state against the deepest, beside the enthalpy of segregation, in 15 cases (C, S, Si and H), rev-vdW-DF2 was off by a mean 0.29 eV (23% of their mean size), and by 56% in the changes between them, which missed our mark. The first figure is 25% in RPBE, 25% in BEEF-vdW and 30% in r²SCAN+rVV10. Those on a lattice site were off by 0.70 eV (50%) and 0.75 eV (79%), against measurements that we had marked beforehand as weak.", "In random samples, the differences between a case's states and tops moved by a mean 0.01 eV (1% of their mean size) and at most 0.10 eV, in 174 cases, with two more k-points each way in rev-vdW-DF2. Lone atoms' formation energies then moved by a mean 0.01 eV (1% of their mean size) and at most 0.14 eV, in 171 cases. The Bader charges' grid wasn't tested.", "Our DFT code, a second code with its own datasets, differed on the energies between states and tops by a mean 0.02 eV (1% of their mean size) and at most 0.14 eV, in 122 cases, and in r²SCAN+rVV10 by a mean 0.02 eV (1% of their mean size) and at most 0.15 eV, in 122 cases. It didn't repeat the formation energies.", "On lattice sites, a larger slab moved those differences in rev-vdW-DF2 by a mean 0.11 eV (13% of their mean size) and at most 0.53 eV, in 18 cases, and the formation energies by a mean 0.09 eV (5% of their mean size) and at most 0.59 eV, in 20 cases.", "Between the atoms, a larger slab moved those differences in rev-vdW-DF2 by a mean 0.08 eV (4% of their mean size) and at most 0.37 eV, in 9 cases, and the formation energies by a mean 0.05 eV (4% of their mean size) and at most 0.20 eV, in 9 cases.", "With three times the starts, on the same potential, 1 of 119 states and 1 of 15 tops were new or over 0.05 eV lower."], "sites": [{"site_under_the_outermost_atoms_Å": 0.7, "the_guest_lies": "beside or over the vacancy, rather than in it", "formation_energy_eV": {"rev-vdW-DF2": 1.12, "RPBE": 1.14, "BEEF-vdW": 1.18, "r²SCAN+rVV10": 0.96, "range": "0.22 eV, 20% of their mean size", "signs": "agree"}, "energy_over_that_at_3.8_Å_eV": {"rev-vdW-DF2": -1.25, "RPBE": -1.18, "BEEF-vdW": -1.24, "r²SCAN+rVV10": -1.23, "range": "0.07 eV, 6% of their mean size", "signs": "agree"}, "in_rev-vdW-DF2": {"move_off_the_site_Å": 0.85, "height_over_the_clean_face's_outermost_atoms_Å": 0.17, "nearest_neighbours_Å": {"Si": [2.43, 2.43, 2.43, 2.72, 2.72, 2.72]}, "bader_charge_e": -0.4, "largest_move_of_a_film_atom_Å": 0.3, "it_and_its_neighbours_Å": "Ge 0.00 0.00 0.17; Si 0.00 2.43 0.18; Si 2.10 -1.21 0.18; Si -2.10 -1.21 0.18; Si -1.92 1.11 -1.42; Si 0.00 -2.21 -1.42; Si 1.92 1.11 -1.42"}}, {"site_under_the_outermost_atoms_Å": 3.8, "the_guest_lies": "in the site", "formation_energy_eV": {"rev-vdW-DF2": 2.37, "RPBE": 2.32, "BEEF-vdW": 2.42, "r²SCAN+rVV10": 2.19, "range": "0.23 eV, 10% of their mean size", "signs": "agree"}, "in_rev-vdW-DF2": {"move_off_the_site_Å": 0.15, "height_over_the_clean_face's_outermost_atoms_Å": -3.62, "nearest_neighbours_Å": {"Si": [2.51, 2.51, 2.51, 2.52, 2.52, 2.52, 2.56, 2.59]}, "bader_charge_e": -0.76, "largest_move_of_a_film_atom_Å": 0.43, "it_and_its_neighbours_Å": "Ge 0.00 0.00 -3.62; Si 2.05 -1.18 -2.79; Si -2.05 -1.18 -2.79; Si 0.00 2.37 -2.79; Si 0.00 -2.34 -4.56; Si -2.03 1.17 -4.56; Si 2.03 1.17 -4.56; Si 0.00 0.00 -6.18; Si 0.00 0.00 -1.03"}}], "run_times": ["rev-vdW-DF2 single points on a crystal at several volumes in VASP, 3 runs (2 to 3 atoms): 390 to 756 s each on 16 vCPUs (AMD EPYC).", "RPBE single points on a crystal at several volumes in VASP, 3 runs (2 to 3 atoms): 37 to 76 s each on 16 vCPUs (AMD EPYC).", "BEEF-vdW single points on a crystal at several volumes in VASP, 3 runs (2 to 3 atoms): 399 to 445 s each on 16 vCPUs (AMD EPYC).", "r²SCAN+rVV10 single points on a crystal at several volumes in VASP, 3 runs (2 to 3 atoms): 148 to 214 s each on 16 vCPUs (AMD EPYC).", "a search with the learned potential PET-MAD, 3 runs (48 atoms): 49 to 52 s each on 16 vCPUs (AMD EPYC).", "rev-vdW-DF2 relaxation of a slab in VASP, with the learned potential PET-MAD choosing the steps, 5 runs (48 atoms): 294 to 434 s each on 16 vCPUs (AMD EPYC).", "rev-vdW-DF2 single point on a slab in VASP, with Bader's charges by critic2, 3 runs (48 atoms): 388 to 617 s each on 16 vCPUs (AMD EPYC).", "RPBE, BEEF-vdW and r²SCAN+rVV10 single points on a slab in VASP, 3 runs (48 atoms): 1,640 to 2,205 s each on 16 vCPUs (AMD EPYC).", "rev-vdW-DF2 test for spin in VASP, 3 runs (48 atoms): 543 to 844 s each on 16 vCPUs (AMD EPYC, Intel Xeon)."]}